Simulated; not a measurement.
{"formula": "LaAs2", "space_group": "P2_1/c", "property": "infrared spectrum", "method": {"name": "r²SCAN+rVV10, from the harmonic vibrations at Γ and the Born charges, with the response to a field in r²SCAN", "program": "dft", "known_error": "In our tests of r²SCAN on 200 measured infrared and Raman lines of 41 crystals, half of the frequencies were within 1.6% and nine in ten within 7%, soft ones worst, but no intensity was compared with a measurement."}, "notes": ["By symmetry, the optical modes are 9Ag + 9Bg, seen in Raman spectra alone; and 8Au + 7Bu, seen in infrared spectra alone.", "Only a few kinds of bond are examined in naming a mode's motion, so it may also stretch others.", "The lines are at their harmonic, transverse frequencies. Stability away from Γ wasn't calculated. Intensities are areas, averaged over directions and for a mole of the formula as it's written. A relative one has the largest as 100, and is null where symmetry forbids the line. Brackets give the direction of the field that is absorbed. Only the main shares of the kinetic energy are given."], "caution": "Some of these results are doubtful; see the notes after them.", "structure": {"cell": {"a": 4.24, "b": 6.935, "c": 10.683, "beta": 106.6}, "sites": [["La", "4e", 0.0877, 0.1847, 0.361], ["As", "4e", 0.284, 0.6228, 0.4506], ["As", "4e", 0.4649, 0.15, 0.6704]], "relaxed_in": "r²SCAN+rVV10", "starting_structure": "a calculated one from the Materials Project"}, "values": {"infrared_active_lines": 15, "strongest_line_cm-1": null}, "ground_state": {"method": "r²SCAN+rVV10", "program": "dft", "energy_above_hull_meV_per_atom": 0, "magnetic_order": "none"}, "notes_on_the_results": {"notes": ["In r²SCAN+rVV10 the gap is only 0.29 eV, under the 0.3 eV that we ask of an infrared spectrum. So the spectrum's numbers are only as calculated, and none but the number of lines counts as a value.", "The Born charges, as means over directions and each element's atoms, are 3.68 for La and −1.84 for As. A line's dipole needn't follow from the mean Born charges, since their principal values run from 2.73 to 4.78 for La and from −3.50 to −0.33 for As.", "The remaining notes are on the crystal's structure and ground state.", "In r²SCAN+rVV10, a gap as narrow as this crystal's is often half the real one, or less."]}, "run_times": {"this_property": ["r²SCAN+rVV10 finite-difference Γ-point phonons with their ground state (12 atoms, 72 k-points): 2.3 min on 16 vCPUs (AMD EPYC).", "r²SCAN DFPT permittivity and Born charges with their ground state (12 atoms, 72 k-points, further k-points of its own for the field's response): 2.2 min on 16 vCPUs (AMD EPYC).", "Together these used 72 vCPU-minutes."]}}